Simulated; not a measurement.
{"fragment": "C2", "formula": "C2", "face": "tetragonal MoSi₂(110)", "about": "Part of a network of reactions for the thermal atomic layer deposition of MoSi2 on itself. The slab was cut from the crystal at rev-vdW-DF2's lattice (a = 3.215, c = 7.867 Å), and is 6.8 Å thick, with its lowest 50% of atoms held and Mo and Si outermost. In rev-vdW-DF2 its surface energy is 8% above that of the lowest face that was tried, (112), at chemical potentials midway between those of the film's equilibria with its two neighbouring solids. In rev-vdW-DF2's tests of this slab with Cl, CO and an adatom, a finer k-mesh than the energies' moved an energy of adsorption by up to 0.005 eV (0.2%), a wider cell (where the site was the same) by 0.007 eV (0.3%), and more held layers by 0.04 eV (2.1%), where the percentages are of those energies' mean size. The film is taken to be this form of the crystal, though it may grow in another, or be amorphous.", "method": "Plane-wave PAW DFT. rev-vdW-DF2 made the structures and vibrations, from starts that learned potentials proposed, and r²SCAN+rVV10, optB88-vdW and RPBE are single points on those structures. optB88-vdW is close kin to rev-vdW-DF2, so their agreement shows little, and RPBE has no dispersion, so it binds large fragments too weakly. A star marks what is adsorbed. Each fragment is alone in its cell on a clean face, where a film that grows is crowded and rough. Energies are electronic, with no zero-point energy unless they say so. The slab is Mo28Si56, with its lowest 42 atoms held, in a cell of 1.25 nm² by 22.5 Å, with a dipole correction. Its k-mesh is 2×2 shifted for structures and 3×3 for energies, which are extrapolated from a Gaussian smearing of 0.2 eV. Each energy had a search for lower electronic states. rev-vdW-DF2's also tested for a magnet, and the other methods have spin only where it found one. Free molecules and solids were relaxed in rev-vdW-DF2 too, in cells and meshes of their own, and each method has one cutoff for them and the slab. Atoms count as bonded within 1.22 times the sum of their covalent radii plus 0.1 Å, and hollows of different stacking aren't told apart. Wavenumbers are with the slab held still, so by the reduced mass the stretch of a bond to one of its atoms is too low, by up to about half where that atom is much the lighter.", "search": "The learned potential PET-MAD relaxed 40 starts, which were made by docking it at random sites. It then tried 16 changes to the lowest. Another learned potential relaxed 48 more starts. DFT relaxed 2 of the proposed structures.", "known_errors": ["Against 9 binding energies of H, O and small molecules on Ru, Rh and Ir, derived from measurements, the mean absolute error was 0.33 eV (29% of the mean size) in rev-vdW-DF2, 0.49 (43%) in r²SCAN+rVV10, 0.33 (29%) in optB88-vdW and 0.29 (25%) in RPBE. In rev-vdW-DF2, all of them were too strong. RPBE's error is mostly that of NH₃ and two alkanes, which it binds too weakly or not at all. In rev-vdW-DF2, 7 differences between them of over 0.2 eV (0.61 on average) were 25% off, and 100% had the right sign. So rev-vdW-DF2 missed our pass mark (0.2 eV and 25%, with differences under 50% off and 85% right in sign). Trends between faces are barely tested. No measured case had a halogen, a precursor or a large ligand, or was on Mo or a compound.", "No measured case had B, Si, P, a bare cluster or a C–C scission, and the error in an energy of formation grows with each atom.", "A random 75 early fragments were searched again, about three times as hard and from another seed. In rev-vdW-DF2 that found a state over 0.1 eV lower (3% of a mean formation energy) in 6 of them, by at most 0.8 eV. The larger ones among them had had about 50 to 65 starts on PET-MAD, where later ones have 112."], "formation_energy_eV": {"reaction": "2 CH4(g) → C2* + 4 H2(g)", "rev-vdW-DF2": 3.11, "r²SCAN+rVV10": 3.39, "optB88-vdW": 3.16, "RPBE": 3.69, "range": "0.58 eV, 17% of their mean size (0.28 eV without RPBE)", "signs": "agree"}, "formation_energy_per_atom_eV": {"rev-vdW-DF2": 1.55, "r²SCAN+rVV10": 1.69, "optB88-vdW": 1.58, "RPBE": 1.85}, "in_rev-vdW-DF2": {"bonded": "C to 1 Mo and 2 Si (×2)", "bonds_to_the_slab_Å": {"C1–Si(s)": [2.09, 2.09], "C1–Mo(s)": [2.1], "C2–Si(s)": [2.09, 2.09], "C2–Mo(s)": [2.1]}, "own_bonds_Å": {"C1–C2": 1.34}, "bader_charge_e": -1.86, "bader_charges_e": {"C1": -0.93, "C2": -0.93}, "work_function_eV": {"clean": 4.45, "with_it": 4.69}, "d_band_centre_of_the_bonded_atoms_when_clean_eV": -0.11, "largest_move_of_a_slab_atom_Å": 0.15, "wavenumbers_cm-1": "330 412 438 465 513 1351", "poses_and_their_eV_above_it_on_the_structures_mesh": [["C to 1 Mo and 2 Si (×2)", 0.0], ["C to 1 Mo and 2 Si (×2)", 0.46]], "structure_Å": "C1 0.00 0.00 1.32; C2 -0.26 -1.32 1.32; Si(s) 1.24 -0.92 -0.09; Si(s) -1.49 -0.40 -0.09; Mo(s) 0.30 1.58 -0.03; Mo(s) -0.56 -2.90 -0.03"}, "run_times": ["a search for a fragment's poses with the learned potential PET-MAD (86 atoms): 271 s on 16 vCPUs (Intel Xeon).", "relaxations with a learned potential, and not DFT (86 atoms): 5 s on one shared H100.", "rev-vdW-DF2 relaxation of a slab, 3 runs (84 to 86 atoms): 23 to 93 s each on 16 vCPUs (AMD EPYC, Intel Xeon).", "rev-vdW-DF2 single point on a slab, with a search for lower electronic states, 3 runs (84 to 86 atoms): 35 to 551 s each on 16 vCPUs (AMD EPYC, Intel Xeon).", "r²SCAN+rVV10 single point on a slab, with a search for lower electronic states, 2 runs (84 to 86 atoms): 138 to 251 s each on 16 vCPUs (AMD EPYC, Intel Xeon).", "optB88-vdW single point on a slab, with a search for lower electronic states, 2 runs (84 to 86 atoms): 41 to 63 s each on 16 vCPUs (AMD EPYC, Intel Xeon).", "RPBE single point on a slab, with a search for lower electronic states, 2 runs (84 to 86 atoms): 33 to 101 s each on 16 vCPUs (AMD EPYC, Intel Xeon).", "rev-vdW-DF2 force constants of an adsorbate by finite differences in the DFT code (86 atoms): 314 s on 16 vCPUs (Intel Xeon)."]}